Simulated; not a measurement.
{"formula": "YMg2CuAu4", "space_group": "R-3m", "property": "orbital make-up of the electronic states", "method": {"name": "r²SCAN, with Löwdin's projections of the states", "program": "our DFT code", "known_error": "In our tests on 61 crystals, our DFT code and VASP agreed within 0.05 eV on a centre and 1 point on a share nine times in ten, but another choice of orbitals often changes a share by 10 to 60% of itself, and typically moves a centre by 0.1 eV, or by 0.3 for an early metal's d and 0.7 for a metal's p."}, "notes": ["Our DFT code projects the states on free atoms' orbitals, made orthogonal by Löwdin's method, and our own script averages over energy, so counts and shares are approximate.", "A shell's centre is the mean energy of the middle 80% of its filled states, over all its element's atoms, and its marks are the means around their 10% and 90% points. Its count includes its share of the bonds, so a formally empty shell has one too.", "Energies are from the Fermi level, and states are counted down to −12 eV, or −17 for Y 4d. A shell may have gaps between its marks, so its centre is a mean and needn't be a level. Weight in a distant band can pull a mark far out, and the centre too.", "Densities of states are of both spins, and are converged to about 5%, except beside narrow peaks and in dips. Those at the Fermi level are averaged over about 0.1 eV, so beside a steep edge they take in its tail.", "The d shell of Y is wide enough to take in part of the neighbours' states, so its weight in the filled states and at the Fermi level can be too high.", "These states are calculated without spin–orbit coupling, which would split Au 5d."], "caution": "Some of these results are doubtful; see the notes after them.", "structure": {"cell": {"a": 4.519, "c": 25.188}, "sites": [["Y", "3a", 0, 0, 0], ["Mg", "6c", 0, 0, 0.2381], ["Cu", "3b", 0, 0, 0.5], ["Au", "6c", 0, 0, 0.128], ["Au", "6c", 0, 0, 0.3954]], "relaxed_in": "r²SCAN", "starting_structure": "a calculated one from the Alexandria database"}, "values": {"filled_shells": {"Y 4d": {"electrons_per_atom": 2.2, "centre_eV": -2.61, "lower_mark_eV": -6.0, "upper_mark_eV": -0.3}, "Cu 3d": {"electrons_per_atom": 9.8, "centre_eV": -2.54, "lower_mark_eV": -4.4, "upper_mark_eV": -1.9}, "Au 5d": {"electrons_per_atom": 9.7, "centre_eV": -5.03, "lower_mark_eV": -6.1, "upper_mark_eV": -3.6}}, "states_at_the_fermi_level_per_eV_per_atom": 0.36, "mean_states_per_eV_per_atom_in_ranges_from_the_fermi_level": {"−1.5 to 0 eV": 0.35, "−0.3 to 0 eV": 0.37, "0 to 0.3 eV": 0.4, "0 to 1.5 eV": 0.38}, "shares_at_the_fermi_level_percent": {"Y 4d": 29, "Au 5d": 8, "Cu 3d": 3, "the rest": 59}, "states_at_the_fermi_level_per_eV_per_atom_of_its_element": {"Y 4d": 0.86, "Cu 3d": 0.087, "Au 5d": 0.06}}, "ground_state": {"method": "r²SCAN", "program": "our DFT code", "energy_above_hull_meV_per_atom": 96, "magnetic_order": "none"}, "notes_on_the_results": {"notes": ["Within 1.5 eV of the Fermi level the density of states, per eV and atom and averaged over about 0.1 eV, is highest (0.45) at the lower end of that range. Within 1.5 eV of the Fermi level it is lowest (0.31) at −1.00 eV.", "The rest of the states lies in shells that aren't named, such as most elements' outer s, or in no orbital, as between the atoms. At the Fermi level it is so large that the named shells are a poor description. Most metals' empty p shells aren't projected on, so their neighbours' counts and shares take in part of that weight."]}, "run_times": {"this_property": ["Our DFT code, r²SCAN single point with density of states (8 atoms, 9×9×9 k-mesh, 17×17×17 k-mesh for the density of states): 16 s on 16 vCPUs (AMD EPYC)."]}}